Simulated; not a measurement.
{"title": "Diffusion of Nb through ZrSi₂, by Zr vacancies", "series": ["Guests in ZrSi₂, on the Zr site", "Nb in silicides, on a metal's site"], "method": "Plane-wave PAW DFT in our DFT code, in a neutral periodic cell of the ideal crystal, of fixed size, at 0 K, with no zero-point energy or spin–orbit coupling. The learned potential PET-MAD-S 1.6 proposed starting structures, and gives none of the values. r²SCAN relaxed them with quicker settings: a 2×2×2 k-mesh, a smearing of 0.2 eV, coarser grids, larger cores for a host's late metals, and plane waves that fade out around 390 eV. r²SCAN's energies are single points at those structures, on a 5×5×5 mesh (interpolated from a coarser one) with that cutoff at 390 eV and a search for lower electronic and magnetic states, and are extrapolated from a smearing of 0.1 eV to none. PBEsol, RPBE and optB86b-vdW gave single points on the coarse mesh, with spin only where r²SCAN has moments and with those structures stretched to each one's own lattice, and take r²SCAN's correction for the mesh.", "search": "The potential found 35 forms and tried 156 paths between them. r²SCAN then made 26 relaxations, screened the saddles that could matter by single points, and made 26 climbing-image elastic bands, from bent starts. No saddle's vibrations were calculated. The search allows one vacancy, within 6.6 Å of the guest, and at most one host atom on a wrong site, so it leaves out clusters of vacancies. This is diffusion through the perfect lattice, while in a real film grain boundaries are often much faster.", "definitions": "The migration barrier is the highest saddle of the lowest path found on which the guest can travel without end, over the defect's lowest form. The pair has to travel as a whole, so the vacancy must also get round the guest, or leave it and come back. A binding energy is positive where the two attract. The activation energies are the highest saddle over the lone guest on its site, with and without the cost of making the vacancy, and hold at low temperature while few guests are paired. But where a vacancy costs less than the binding energy, most guests on these sites are paired in equilibrium, so the one with equilibrium vacancies counts from the pair, and equals the migration barrier. Clusters aren't allowed for. A guest that prefers another sort of site has to pay that difference too. A removed host atom goes to a reservoir at either of two limits. Each is where the host meets that pure element (hexagonal close-packed Zr; diamond-cubic Si) or, if that comes first, where the other element's vacancies cost nothing. Each method has its own limits, which are named as in r²SCAN. These are outer bounds, which ignore antisites, the host's other compounds and any that the guest would form. A relaxation volume is by how much the defect would swell the crystal at a fixed shape (which the bulk modulus also assumes), and directions are on the conventional cell's three axes.", "known_errors": "Against measurements, the main method's activation energies with equilibrium vacancies, taken at a pure element's chemical potential or midway between the two and not at these records' narrower limits, were 51% off on average (2.25 eV, and at worst 101% too high, for Mo in MoSi₂) for 10 cases in TiC, ZrC, NbC, NiAl, MoSi₂, TiSi₂, CoSi₂ and TiN, and 9 were too high. That misses our mark for the values. The other functionals erred alike. The cell's size and the search's limits explain a part. The rest, which wasn't tested, is probably that real samples are off stoichiometry, and diffuse by clusters of defects or along boundaries. So diffusion in a real film may be many decades faster. The barrier wasn't checked apart from the other terms. In tests, a final mesh 1.6 times as dense moved 9 barriers by 0.01 eV on average (0.4% of their size, and 0.03 eV at most), and 21 vacancies' formation energies by 0.03 eV on average (1.4% of their size, and 0.13 eV at most). Cells of twice the size moved 14 barriers by 0.09 eV on average (3.0% of their size, and 0.39 eV at most), and 12 vacancies' formation energies by 0.07 eV on average (2.3% of their size, and 0.29 eV at most). VASP in our DFT code's place moved 7 barriers by 0.01 eV on average (0.3% of their size, and 0.02 eV at most), and 4 vacancies' formation energies by 0.01 eV on average (0.3% of their size, and 0.02 eV at most). The search can miss a lower path or form. Of 53 routes that a test searched again, twice as hard and with other potentials, 4 ended with a saddle or a resting form over 0.1 eV lower, and 2 with one that much higher, by up to 23% of the barrier. Binding energies are less sure in proportion. The denser mesh moved 7 of them by 0.03 eV on average (9% of their size, and 0.06 eV at most), and the larger cells moved 10 by 0.04 eV (10%, and 0.14 eV at most).", "host": {"name": "ZrSi₂", "structure": "ZrSi₂ type (C49)", "space_group": "Cmcm (63)", "r²SCAN lattice constants, Å": [3.688, 14.868, 3.666], "r²SCAN bulk modulus, GPa": 133, "supercell": "120 sites, at least 13.93 Å from their images", "formation energy, eV per atom": {"r²SCAN": -0.66, "PBEsol": -0.76, "RPBE": -0.63, "optB86b-vdW": -0.67}, "r²SCAN mean Bader charges, e": {"Zr": 1.44, "Si": -0.72}, "r²SCAN chemical potentials, in eV from the pure elements'": {"Zr-rich (where Si vacancies cost nothing)": {"Zr": -0.4, "Si": -0.79}, "Si-rich": {"Zr": -1.99, "Si": 0.0}}}, "values": {"migration barrier, eV": {"r²SCAN": 5.34, "PBEsol": 5.64, "RPBE": 5.04, "optB86b-vdW": 5.33}, "vacancy's formation energy, eV": {"against pure Zr": {"r²SCAN": 3.59, "PBEsol": 3.58, "RPBE": 3.28, "optB86b-vdW": 3.44}, "Zr-rich (where Si vacancies cost nothing)": {"r²SCAN": 3.19, "PBEsol": 3.58, "RPBE": 3.05, "optB86b-vdW": 3.44}, "Si-rich": {"r²SCAN": 1.6, "PBEsol": 1.3, "RPBE": 1.39, "optB86b-vdW": 1.43}}, "activation energy with equilibrium vacancies, eV": {"Zr-rich (where Si vacancies cost nothing)": {"r²SCAN": 8.27, "PBEsol": 8.97, "RPBE": 7.84, "optB86b-vdW": 8.53}, "Si-rich": {"r²SCAN": 6.68, "PBEsol": 6.69, "RPBE": 6.19, "optB86b-vdW": 6.52}}, "binding energy of the lowest pair, eV": {"r²SCAN": 0.26, "PBEsol": 0.24, "RPBE": 0.24, "optB86b-vdW": 0.24}, "activation energy at a fixed concentration of vacancies, eV": {"r²SCAN": 5.08, "PBEsol": 5.4, "RPBE": 4.79, "optB86b-vdW": 5.09}, "r²SCAN binding energy of a pair 6.34 Å apart, partly with the quicker settings, eV": -0.01, "the path's highest hop that moves the guest": {"in which": "the guest moves 4.9 Å", "its top over the lowest pair, eV": {"r²SCAN": 5.34, "PBEsol": 5.76, "RPBE": 5.04, "optB86b-vdW": 5.37}}, "directions": "That barrier is for travel within the (0 1 0) plane or any equivalent. A vacancy that goes further than 6.6 Å from the guest wasn't tried, and might open more directions at that barrier.", "migration barrier in all three dimensions (an upper bound), eV": {"r²SCAN": 5.63, "PBEsol": 5.88, "RPBE": 5.4, "optB86b-vdW": 5.75}, "agreement": "r²SCAN, PBEsol, RPBE and optB86b-vdW put the migration barrier from 5.04 to 5.64 eV, a spread of 11% of r²SCAN's value."}, "rates": {"about": "Each is log₁₀ of a rate in s⁻¹, as ν exp(−E/kT) with that functional's energy. ν is 3.3 THz, the frequency in a sine-shaped well of the limiting hop's r²SCAN height, length and mass. That leaves out the entropy and the number of equivalent hops, which can add two or more decades, and an error of 0.1 eV is 0.75 decades at 400 °C.", "one pair's passages over the highest saddle": {"100 °C": {"r²SCAN": -59.6, "PBEsol": -63.6, "RPBE": -55.5, "optB86b-vdW": -59.4}, "400 °C": {"r²SCAN": -27.4, "PBEsol": -29.7, "RPBE": -25.2, "optB86b-vdW": -27.4}, "800 °C": {"r²SCAN": -12.5, "PBEsol": -14.0, "RPBE": -11.1, "optB86b-vdW": -12.5}}}, "the lowest form, in r²SCAN": {"form": "The guest is on a site of Zr, 0.06 Å from its centre. Empty site: Zr (3.7 Å from the guest).", "guest's nearest atoms' distances, Å": {"Si": [2.62, 2.62, 2.69, 2.69, 2.73, 2.76, 2.76, 2.76, 2.94, 2.94]}, "guest's Bader charge, e": 0.98, "guest's Bader volume, Å³": 14.5, "guest's moment, μB": 0.0, "relaxation volume, Å³": -14.3, "atoms around the guest (x y z from it, Å)": "Si 1.67 0.69 1.90; Si -1.67 0.69 1.90; Si -1.82 0.84 -1.80; Si 1.82 0.84 -1.80; Si 0.00 -1.98 1.88; Si -1.82 -2.07 0.01; Si 1.82 -2.07 0.01; Si 0.00 -2.08 -1.81; Si 1.83 2.30 0.06; Si -1.83 2.30 0.06"}, "the highest saddle, in r²SCAN": {"on a hop in which": "the guest moves 4.9 Å", "guest's nearest atoms' distances, Å": {"Si": [2.33, 2.36, 2.41, 2.42, 2.44], "Zr": [2.98, 2.99]}, "guest's Bader charge, e": 0.46, "guest's Bader volume, Å³": 16.1, "guest's moment, μB": 0.0, "relaxation volume, Å³": 16.2, "atoms around the guest (x y z from it, Å)": "Si -0.28 1.20 -1.98; Si 2.21 0.79 0.21; Si -0.17 -2.39 0.19; Si -0.17 0.99 2.20; Si -2.24 0.94 0.17; Zr -2.06 -1.30 -1.71; Zr 1.69 -1.32 2.08; Zr -2.03 -1.31 2.03"}, "path": {"about": "Energies here are r²SCAN's with the quicker settings, over form A, which is the lowest with the final ones. These hops can be repeated without end, and each round advances the guest by 1.84 Å along [1 0 0] on average.", "forms": {"A": {"energy, eV": 0.0, "form": "The guest is on a site of Zr, 0.06 Å from its centre. Empty site: Zr (3.7 Å from the guest)."}, "B": {"energy, eV": 0.21, "form": "The guest is on a site of Zr, 0.07 Å from its centre. Empty site: Zr (5.0 Å from the guest)."}}, "hops": [{"from": "B", "to": "B", "in which": "the guest moves 4.9 Å", "top, eV": 5.23}, {"from": "B", "to": "B", "in which": "an atom of Zr moves 3.67 Å", "top, eV": 5.02}]}, "run_times": ["r²SCAN relaxation of the perfect supercell, in our DFT code (120 atoms): 83 s on 16 vCPUs (AMD EPYC).", "r²SCAN single points at the full cutoff, on the fine mesh with a search for lower electronic states, and on the coarse mesh, in our DFT code, 14 runs (119 to 120 atoms): 25 to 36 s each on one H100.", "single points in PBEsol, RPBE, optB86b-vdW, in our DFT code, 4 runs (119 to 120 atoms): 9 to 46 s each on one H100.", "relaxations of a reference crystal or molecule in each functional, in our DFT code, 8 runs (1 to 8 atoms): 5 to 55 s each on 8 vCPUs (AMD EPYC).", "a search for forms and paths with the learned potential PET-MAD-S 1.6, which only proposes structures (119 atoms): 3,367 s on 8 vCPUs (AMD EPYC).", "a stretch of the search for the lowest path, which is many r²SCAN relaxations and elastic bands, in our DFT code (119 atoms): 738 s on one H100.", "a search for single sites' forms with the learned potential PET-MAD-S 1.6, which only proposes structures, 2 runs (119 to 120 atoms): 78 to 249 s each on 4 vCPUs (AMD EPYC, Intel Xeon).", "r²SCAN relaxations of one site, in our DFT code, 2 runs (119 to 120 atoms): 227 to 412 s each on 8 vCPUs (AMD EPYC, AMD EPYC 9755)."]}